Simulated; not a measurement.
{"formula": "La2Ir5Cu5", "space_group": "Pmmm", "property": "electric field gradients and quadrupole couplings", "method": {"name": "r²SCAN", "program": "dft", "known_error": "These runs use's own PAW data, which differ from the ground state's."}, "notes": ["The gradients are for atoms at rest. Vzz is the tensor's principal value of largest size. A coupling is the size of eQVzz/h, for the isotope's tabulated quadrupole moment Q (Stone, IAEA, INDC(NDS)-0833, 2021). A site's number counts its element's sites in the structure's order.", "Spin–orbit coupling is left out, which can move the gradients at and beside Ir. In our tests it moved some heavy elements' by next to nothing, and Bi's in Bi₂Se₃ by over half."], "structure": {"cell": {"a": 4.072, "b": 5.355, "c": 9.037}, "sites": [["La", "1a", 0, 0, 0], ["La", "1g", 0, 0.5, 0.5], ["Ir", "1d", 0.5, 0, 0.5], ["Ir", "4v", 0.5, 0.2538, 0.2478], ["Cu", "1f", 0.5, 0.5, 0], ["Cu", "2q", 0, 0, 0.332], ["Cu", "2r", 0, 0.5, 0.1657]], "relaxed_in": "r²SCAN", "starting_structure": "a calculated one from the Alexandria database"}, "values": {"sites": {"La1": {"Vzz_1e21_V_per_m2": -6.34, "asymmetry": 0.05, "isotope": "139La", "quadrupole_coupling_size_MHz": 31.6, "highest_NQR_line_MHz": 6.77}, "La2": {"Vzz_1e21_V_per_m2": 4.16, "asymmetry": 0.27, "isotope": "139La", "quadrupole_coupling_size_MHz": 20.7, "highest_NQR_line_MHz": 4.41}, "Ir1": {"Vzz_1e21_V_per_m2": -23.3, "asymmetry": 0.28, "Vzz_axis": "along c", "isotope": "191Ir", "quadrupole_coupling_size_MHz": 459, "highest_NQR_line_MHz": 233}, "Ir2": {"Vzz_1e21_V_per_m2": -25.6, "asymmetry": 0.41, "Vzz_axis": "at 53° to its shortest bond (to Cu)", "isotope": "191Ir", "quadrupole_coupling_size_MHz": 505, "highest_NQR_line_MHz": 259}, "Cu1": {"Vzz_1e21_V_per_m2": -6.09, "asymmetry": 0.47, "isotope": "63Cu", "quadrupole_coupling_size_MHz": 32.4, "highest_NQR_line_MHz": 16.8}, "Cu2": {"Vzz_1e21_V_per_m2": -4.78, "asymmetry": 0.09, "isotope": "63Cu", "quadrupole_coupling_size_MHz": 25.4, "highest_NQR_line_MHz": 12.7}, "Cu3": {"Vzz_1e21_V_per_m2": -5.73, "asymmetry": 0.07, "isotope": "63Cu", "quadrupole_coupling_size_MHz": 30.5, "highest_NQR_line_MHz": 15.2}}}, "ground_state": {"method": "r²SCAN", "program": "dft", "energy_above_hull_meV_per_atom": 19, "magnetic_order": "none"}, "notes_on_the_results": {"notes": ["By Löwdin's projections in the DFT code, Ir1's d orbitals hold 8.05 electrons, and dxy + dx²−y² − (dxz + dyz)/2 − dz² is +0.32, with z along the axis of Vzz; Ir2's d orbitals hold 8.13 electrons, and dxy + dx²−y² − (dxz + dyz)/2 − dz² is +0.26, with z along the axis of Vzz. These counts move charge from anions to cations, so they compare only between sites with like neighbours, and to about 0.03 electron. A positive imbalance makes Vzz more positive, but uneven p orbitals, which aren't counted, often outweigh it.", "The gradient at Ir1 and Ir2 is less sure than the known error says.", "At La1, La2, Cu1, Cu2 and Cu3, a coarser mesh of k-points may change the gradient by up to a quarter, or by 0.04 × 10²¹ V/m² where it is small."]}, "run_times": {"this_property": ["r²SCAN single point with electric field gradients (12 atoms, 960 k-points): 79 s on 4 vCPUs (Intel Xeon).", "r²SCAN single point with electric field gradients on a coarser k-mesh as a check (12 atoms, 432 k-points): 1.8 min on 4 vCPUs (Intel Xeon).", "r²SCAN single point (12 atoms, 432 k-points): 56 s on 4 vCPUs (AMD EPYC).", "Together these used 16 vCPU-minutes."]}}